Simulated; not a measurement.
{"material": "amorphous Ge₄₇Sb₁₉Se₃₄", "nominal_atomic_percent": {"Ge": 47.0, "Sb": 19.0, "Se": 34.0}, "how_its_cells_were_made": "A learned potential (a NEP) cooled 6 melts of about 100 atoms (starting temperature 1200 K) at 0.7 K/ps, under 0.3 GPa, and another, PET-MAD, annealed them. VASP, in r²SCAN+rVV10 without spin, then relaxed each glass's atoms and volume at 0 K. The melts were cooled under a load, which was chosen to bring six trial glasses near their measured densities. So fast a quench leaves more disorder than a real glass has, and the composition may really crystallise or unmix.", "cell": "Number 2 of 6. One cell's values scatter about the glass's.", "atoms_in_the_cell": {"Ge": 48, "Sb": 20, "Se": 35}, "structure": {"method": "A learned potential's quench, last relaxed in r²SCAN+rVV10 by our DFT code.", "cubic_cell_side_angstrom": 14.139, "positions_angstrom": {"Ge": [[1.71, 8.24, 10.79], [2.99, 13.63, 4.23], [7.09, 0.52, 7.81], [9.91, 3.06, 3.79], [4.02, 1.06, 2.47], [12.15, 1.56, 7.01], [6.32, 1.1, 3.52], [12.84, 5.42, 0.76], [10.1, 13.16, 2.28], [13.8, 13.92, 6.36], [7.51, 10.33, 1.16], [3.31, 7.1, 6.46], [13.68, 0.2, 13.52], [13.39, 9.04, 0.93], [8.62, 10.87, 11.65], [8.1, 10.97, 9.22], [8.4, 4.38, 0.47], [5.45, 4.49, 12.24], [3.48, 5.14, 1.35], [13.83, 7.22, 13.51], [8.16, 1.92, 0.16], [11.21, 9.91, 0.21], [0.75, 10.33, 6.22], [10.5, 5.81, 8.28], [0.55, 10.81, 12.12], [0.76, 3.78, 10.91], [2.87, 4.93, 11.57], [12.84, 6.04, 3.18], [9.79, 3.45, 8.88], [4.58, 0.4, 12.98], [10.11, 1.49, 5.62], [2.07, 6.92, 12.85], [10.08, 13.37, 4.75], [6.68, 7.23, 2.76], [6.77, 12.61, 0.64], [6.48, 13.84, 5.56], [8.45, 2.42, 7.14], [10.88, 3.99, 0.45], [4.99, 1.55, 8.65], [7.15, 6.54, 8.76], [11.15, 4.98, 4.72], [7.92, 0.18, 1.91], [7.48, 12.89, 12.43], [13.78, 2.59, 12.83], [8.14, 3.0, 10.69], [4.48, 6.89, 4.1], [9.8, 10.76, 1.99], [14.14, 12.18, 2.25]], "Sb": [[7.57, 8.84, 13.05], [0.78, 4.67, 4.3], [5.62, 9.97, 8.54], [11.17, 11.43, 12.19], [10.27, 9.13, 4.01], [3.2, 6.57, 9.35], [11.11, 13.74, 13.97], [2.62, 0.49, 9.76], [6.72, 4.26, 6.3], [10.1, 7.59, 13.71], [13.18, 6.24, 8.15], [13.19, 8.65, 11.23], [9.44, 6.92, 2.34], [13.14, 8.66, 3.6], [9.11, 0.83, 12.07], [13.05, 3.96, 6.38], [3.87, 8.34, 0.15], [5.49, 7.88, 10.6], [11.73, 11.44, 8.23], [7.22, 3.62, 3.5]], "Se": [[9.72, 9.98, 7.76], [13.18, 9.34, 7.98], [4.57, 2.67, 6.57], [6.69, 8.26, 6.93], [6.06, 9.57, 2.85], [1.08, 10.59, 0.4], [8.69, 13.32, 8.96], [11.47, 3.06, 12.5], [0.09, 13.1, 11.53], [11.51, 2.36, 2.15], [12.99, 5.2, 10.53], [2.67, 1.48, 12.21], [8.08, 12.05, 5.02], [4.37, 13.13, 0.82], [1.04, 6.88, 5.6], [9.61, 6.29, 6.04], [1.11, 0.95, 4.91], [1.96, 11.56, 3.65], [0.92, 0.09, 1.28], [4.16, 4.48, 3.64], [1.14, 2.44, 8.92], [5.67, 6.42, 0.52], [2.99, 9.46, 6.91], [0.89, 12.48, 7.74], [5.42, 13.23, 11.23], [2.6, 7.4, 2.29], [5.85, 3.56, 9.87], [9.37, 7.26, 9.76], [12.14, 12.19, 5.47], [2.59, 10.49, 10.94], [11.52, 1.8, 9.28], [0.45, 3.75, 0.62], [4.38, 12.82, 6.04], [8.22, 4.92, 12.16], [5.75, 2.34, 13.82]]}}, "density": {"method": "The volume that VASP's r²SCAN+rVV10 gave after the learned potential's quench.", "known_error": "It was about 4% under the measured density in 32 chalcogenide glasses and films.", "g_per_cm3": 5.1}, "thermal_conductivity": {"method": "Calculated by the harmonic theory of Allen and Feldman, in r²SCAN+rVV10 without spin, by our plane-wave PAW DFT code. That relaxed the cell's atoms again at its volume, to 0.003 eV/Å, and found its force constants by perturbation theory, at 300 eV and Γ. They were interpolated to 4×4×4 wavevectors, with the long-ranged forces of the Born charges. A mode's diffusivity sums its couplings to the others by the heat flux, and we gave that sum's delta function a Gaussian's standard deviation of 0.42 meV, which is four spacings of the lower half of the modes. The modes have Bose–Einstein statistics, and the structure is frozen at every temperature. Anharmonicity, the long free paths of sound waves, any electrons' heat and a film's interfaces are left out.", "known_error": "It usually reads low, and it failed its check on changes. For about 35 chalcogenide glasses and films at room temperature, it gave a median of about 0.75 of the measured value, and 0.6 to 1.15 for eight in ten. Most bulk selenides read about 0.7, as did Ge₂Sb₂Te₅, the best-measured film, while one laboratory's films and two Te-rich glasses mostly read high. It followed the changes among bulk Ge–Ga–Se glasses, but among like tellurides it did worse than assuming none. Other temperatures are unchecked, and many such glasses soften or crystallise below 600 K.", "at_300_k_w_per_m_k": 0.184, "along_x_y_and_z_at_300_k_w_per_m_k": [0.197, 0.169, 0.185], "by_temperature_w_per_m_k": {"100 K": 0.163, "150 K": 0.175, "200 K": 0.18, "250 K": 0.182, "300 K": 0.184, "400 K": 0.185, "500 K": 0.186, "600 K": 0.186}}, "dielectric_response": {"method": "Perturbation theory in r²SCAN+rVV10 by our DFT code, on one shifted k-point, with the ions' part from the harmonic modes at Γ. One soft mode can dominate that part in a cell.", "known_error": "These weren't checked against measurements, and defect levels in a quenched cell's gap can inflate them. In 99 chalcogenide cells the electronic constant was a median 6% above that of a method in VASP, and the static one 9%. In this cell, the program warned that the k-points may be too few for this response.", "electronic_dielectric_constant": 16.9, "static_dielectric_constant": 26.3, "mean_born_charges_e": {"Ge": 1.26, "Sb": 0.68, "Se": -2.11}}, "run_times": ["r²SCAN+rVV10 relaxation, perturbation theory with a field and Allen–Feldman sums in our DFT code (103 atoms): 945 s on 16 vCPUs (AMD EPYC)."]}